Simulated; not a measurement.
{"film": "amorphous Ga–Zn oxide (Ga:Zn = 5:1)", "defect": "an oxygen vacancy", "method": "Plane-wave PAW DFT in VASP 6.6.1, with the potentials In_d, Ga_d_GW, Zn, O and H, at 450 eV, in a periodic amorphous cell of about 72 metal atoms, made self-consistent at the one k-point (¼, ¼, ¼). Each run begins with a rough one in PBEsol, which in a charged cell gives a BRMIX warning, as it starts from neutral atoms. Every run is a single point at a structure that r²SCAN relaxed in our DFT code, in a cell that a learned potential had quenched. A defect's structure is a minimum from a search about one site. It needn't be the lowest there, nor its charge the stable one. The cell has one defect for about 100 O, and a uniform background cancels any charge. Its O are matched to the perfect film's by the least movement, which also names any vacant site, and a distance from the defect is from the nearest of that site and its H. r²SCAN and LAK are meta-GGAs, and HSE06 is a screened hybrid. A shift is a core electron's binding energy, as XPS sees it, less its element's mean in the perfect cell. An initial-state shift has no hole, and is that of the depth of r²SCAN's 1s level, for the metals too. A shift with the hole comes from the cost in total energy of taking an electron from one atom's O 1s, In 3d, Ga 2p or Zn 2p shell and out of the cell, while the valence electrons relax, without spin, and the atoms and the other core electrons are held. That cost less the 1s level's depth is set against its mean over eight O, or two atoms of that metal, drawn at random from the perfect cell, and the difference is added to the initial-state shift. A defect's cell is aligned with the perfect one on the levels of the half of the atoms that lie furthest from the defect. The atoms described are any hydroxyl's O, the nearest metal to any H on metal and, where electrons are trapped, the nearby metal or pair of metals whose spheres gain most s electrons in r²SCAN. Beside an H, those must also match the metals that hold the electrons in our DFT code. If that leaves no O or no metal, the most changed one is added, which is that within 4 Å whose 1s level the defect moves most, up or down. In, Ga and Zn count as bonded to O within 2.65, 2.35 and 2.5 Å, and to H within 2.45, 2.2 and 2.25, and H to O within 1.3.", "film's_making": "The film is modelled by 8 cubic, periodic and stoichiometric cells of 174 atoms, with no surface and no hydrogen of their own. A learned potential cooled each from a melt, at 10 K/ps from 1,900 to 700 K, at no pressure. r²SCAN relaxed the cells to zero pressure, though a cube keeps a shear stress of about 1 GPa, and aged them: it put a vacancy (neutral, and +2) or a proton at each O, or a hydride beside each metal atom, relaxed, undid that and relaxed again, and kept any form that was over 0.04 eV lower with no O–O or metal–metal bond. A wider search can still find lower ones. A sputtered or ALD film isn't made so, and its structure may differ.", "known_errors": "An initial-state shift can have the wrong sign beside a defect: in our first 450 or so defects, r²SCAN's hole added 0.4 to 1.0 eV at a hydroxyl, and took 0.3 to 1.0 eV from a metal with trapped electrons, 0.2 ± 0.1 from a hydride's metal and 0.1 ± 0.2 from an O beside a vacancy. Beside a charged defect that was alone, with no free carriers, the shifts would be roughly 0.2 eV higher for each positive charge and lower for each negative one, which can be 100% of them, and that isn't added. The few drawn atoms leave the zero of the shifts with a hole unsure by about 0.04 eV, or 8% of a shift of 0.5 eV. In five defects' cells, a cutoff of 600 eV or four k-points moved r²SCAN's shifts by at most 0.01 eV, or 2% of their mean size. Between gases, such shifts were within about 5% of those of PySCF with all electrons, though each metal had only two or three gases. No larger cell was tried, and no second code has repeated a film.", "lab_check": "Against hydroxyls' measured O 1s shifts in eight crystalline hydroxides and oxyhydroxides, r²SCAN's were 14% (0.16 eV) off on average, mostly too small, which passes our bar of 25%. LAK's and HSE06's were 12% off. In amorphous InGaZnO₄, ZnGa₂O₄ and ZnAl₂O₄, seven separations of O 1s from a metal's line, less the same in that metal's own oxide, were 92% (0.23 eV) off in r²SCAN, which misses that bar, though the sources themselves scatter by 0.1 to 0.3 eV. The shifts of metal–metal bonds in GaSe and InSe had the right sign and were 33% too small, but are too few for a test. No shift at a vacancy or a hydride was checked.", "series": "XPS shifts: oxygen vacancies in amorphous Ga–Zn oxide (Ga:Zn = 5:1)", "cell": {"name": "cell 1, site 136", "atoms_with_no_defect": "Ga60 Zn12 O102", "side_Å": 12.77, "film's_density_g/cm³": 5.2}, "charge": "0", "metals_about_the_vacant_site_in_the_perfect_film": "Ga3", "atoms_within_4_Å_of_the_defect_or_described_below,_by_their_numbers_in_this_cell,_xyz_in_Å": "the vacant site: 0.00 0.00 0.00; Ga 8: 0.81 -0.34 -1.15; Ga 34: -0.94 1.18 -0.01; Ga 20: -0.65 -1.83 0.91; O 133: 0.16 -2.22 -0.91; O 134: -0.25 1.99 1.61; O 155: 1.10 -1.85 1.66; O 126: -2.33 -1.72 -0.06; O 161: -1.64 -0.64 2.33; O 127: 2.67 0.76 0.94; O 93: 0.23 0.22 -2.95; O 97: -2.78 1.03 0.53; O 89: 2.58 -0.82 -1.38; O 78: -1.36 2.65 -1.02; Ga 9: 1.72 1.88 1.96; Ga 12: -0.80 0.91 3.12; O 120: 2.12 1.82 -2.07; Zn 68: -1.73 -2.48 -1.80; O 106: 1.04 0.61 3.33; O 104: -2.61 0.41 -2.43; Ga 22: -3.36 -0.63 1.12; Ga 25: 1.55 -1.17 3.42; Ga 18: -1.37 -0.21 -3.70", "atoms": [{"line": "O 1s of atom 127", "is": "the most changed O within 4 Å", "neighbours_(and_how_many_O_each_metal_has)": "Ga at 1.78 Å (4 O), Ga at 1.79 Å (5 O)", "from_the_defect_Å": 2.93, "in_the_perfect_film": "Ga at 1.84 Å (4 O), Ga at 1.88 Å (5 O), Ga at 1.94 Å (4 O)", "moved_from_there_Å": 0.1, "initial-state_shift_in_r²SCAN_eV": -1.33, "of_which_the_change_from_the_perfect_film_eV": -1.37, "shift_with_the_hole_eV": {"r²SCAN": -1.32, "LAK": -1.32, "HSE06": -1.37}}, {"line": "Ga 2p of atom 8", "is": "a metal with a share of the trapped electrons", "neighbours": "O at 1.85, 1.97 and 2.01 Å; nearest metal Ga at 2.58 Å", "from_the_defect_Å": 1.45, "in_the_perfect_film": "O at 1.81, 1.86, 1.88 and 1.94 Å; nearest metal Ga at 3.14 Å", "moved_from_there_Å": 1.12, "s_electrons_gained_in_r²SCAN": 0.09, "initial-state_shift_in_r²SCAN_eV": 0.27, "of_which_the_change_from_the_perfect_film_eV": 0.29, "shift_with_the_hole_eV": {"r²SCAN": -0.21, "LAK": -0.21, "HSE06": -0.23}}, {"line": "Ga 2p of atom 34", "is": "a metal with a share of the trapped electrons", "neighbours": "O at 1.83, 1.93 and 1.94 Å; nearest metal Ga at 2.58 Å", "from_the_defect_Å": 1.51, "in_the_perfect_film": "O at 1.78, 1.83, 1.84 and 1.90 Å; nearest metal Ga at 3.04 Å", "moved_from_there_Å": 0.38, "s_electrons_gained_in_r²SCAN": 0.08, "initial-state_shift_in_r²SCAN_eV": 0.01, "of_which_the_change_from_the_perfect_film_eV": 0.11, "shift_with_the_hole_eV": {"r²SCAN": -0.49, "LAK": -0.5, "HSE06": -0.52}}], "other_atoms_within_4_Å": {"columns": "the atom (and its neighbours), its distance from the defect in Å, its initial-state shift in r²SCAN, and the change in that from the perfect film, in eV", "rows": ["Ga 20 (5 O) 2.15 0.44 0.60", "O 133 (Ga2Zn2, was GaZn2) 2.40 0.30 1.09", "O 134 (Ga3Zn) 2.57 0.24 -0.20", "O 155 (Ga3) 2.72 0.39 0.38", "O 126 (Ga2Zn, was Ga3Zn) 2.90 0.00 0.09", "O 161 (Ga4, was Ga3) 2.92 0.37 0.33", "O 93 (Ga3, was Ga2) 2.97 0.12 1.20", "O 97 (Ga2Zn) 3.01 -0.30 -0.13", "O 89 (Ga3) 3.04 -0.50 -0.03", "O 78 (Ga3) 3.15 -0.46 -0.08", "Ga 9 (5 O) 3.21 -0.57 -0.59", "Ga 12 (5 O) 3.35 -0.15 -0.03", "O 120 (Ga3) 3.48 -0.41 -0.20", "Zn 68 (4 O) 3.52 0.41 0.32", "O 106 (Ga3) 3.54 -0.40 -0.18", "O 104 (Ga3) 3.59 0.67 0.38", "Ga 22 (5 O) 3.60 0.09 0.07", "Ga 25 (5 O) 3.93 -0.08 0.07", "Ga 18 (4 O) 3.96 0.30 0.57"]}, "initial-state_shifts_in_r²SCAN_of_the_cell's_101_O": {"mean_change_from_the_perfect_film_of_the_13_within_4_Å_eV": 0.1, "greatest_eV": {"here": 0.99, "at_the_same_sites_in_the_perfect_film": 0.94}, "number_over_+0.8_eV": {"here": 3, "at_the_same_sites_in_the_perfect_film": 3}}, "mean_seconds_for_one_hole_on_16_vCPUs,_with_the_last_two_starting_from_r²SCAN's_orbitals": {"the start in PBEsol": 266, "r²SCAN": 349, "LAK": 367, "HSE06": 2920}, "run_times": ["r²SCAN ground state, with core levels and field gradients, in VASP, 2 runs (173 to 174 atoms): 551 to 594 s each on 16 vCPUs (AMD EPYC, Intel Xeon).", "single points with a core hole in r²SCAN, then LAK, then HSE06, in VASP, 3 runs (173 atoms): 3,498 to 4,537 s each on 16 vCPUs (AMD EPYC, Intel Xeon).", "LAK ground state, with core levels and field gradients, in VASP (173 atoms): 842 s on 16 vCPUs (Intel Xeon).", "HSE06 ground state, with core levels and field gradients, in VASP (173 atoms): 3,260 s on 16 vCPUs (AMD EPYC)."]}